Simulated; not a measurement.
{"formula": "CoSb3", "space_group": "Im-3", "property": "the elastic constants, and the bulk, shear and Young's moduli", "method": {"name": "small strains, starting from the crystal as relaxed in BEEF-vdW", "program": "VASP 6.6.1", "run_in": "BEEF-vdW", "as_run": ["VASP strained the relaxed crystal, in BEEF-vdW."], "in_general": "The cell is strained slightly along each independent direction, its atoms are relaxed, and the elastic constants are read from the stresses, in the ground state's own method and magnetic order. The moduli are Hill's means for a dense polycrystal at 0 K. They say how a perfect crystal gives at first, and nothing of when it yields or breaks. Our DFT code, VASP or ABINIT gives the forces and stresses, and our own scripts fit the constants to them. Outside our DFT code they also relax the atoms, and they correct VASP's stress for its cutoff."}, "notes": ["VASP strained the relaxed crystal, in BEEF-vdW."], "values": {"bulk_modulus_in_GPa": 77, "shear_modulus_in_GPa": 54, "Young's_modulus_in_GPa": 132}, "structure": {"cell": {"a": 9.185}, "sites": [["Co", "8c", 0.25, 0.25, 0.25], ["Sb", "24g", 0, 0.1587, 0.334]], "relaxed_in": "BEEF-vdW", "starting_structure": "a measured one from the Crystallography Open Database"}, "notes_on_the_results": {"notes": ["Elastic constants in GPa (atoms relaxed under strains of about 2%): C₁₁ = 167, C₁₂ = 31.5, C₄₄ = 46.9.", "A polycrystal, by Hill's mean: bulk modulus 76.8 GPa, shear modulus 54.4 GPa, Young's modulus 132 GPa, Poisson's ratio 0.21."]}, "run_times": {"this_calculation": ["The learned potential PET-OMat, finite-difference Hessian to precondition DFT's relaxation, 2 runs (16 atoms): 9 to 11 s each on 4 vCPUs (Intel Xeon).", "VASP, BEEF-vdW relaxation in a fixed cell for the elastic constants, 2 runs (16 atoms, 8×8×8 k-mesh, 3 steps): 65 to 86 min each on 32 vCPUs (AMD EPYC).", "Together these used 81 vCPU-hours."]}}